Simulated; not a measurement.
{"formula": "Mn2O3", "space_group": "P-1", "property": "relaxed structure and formation energy", "method": {"name": "r²SCAN+U (U = 1.7 eV on Mn)", "program": "dft", "known_error": "On oxides and halides with a U in our tests, it missed measured formation enthalpies by 0.03 eV per atom and volumes by 1% on average. Its competing phases and elements may have used any of our builds. Put on one zero, their energies agreed within 0.13 meV per atom in nine of ten, but about one magnetic run in fifty ended in another state."}, "notes": ["The hull is built from a list of measured and predicted phases of these elements, in the same method. Most of those were relaxed by a learned potential and then loosely by DFT, which in a few left the potential's cell as it was.", "The energies of the metals with a U, and of O₂, F₂ and Cl₂, each have a shift that is fitted to measured formation enthalpies.", "A label such as Mn1 counts that element's sites, in the structure's order.", "The formation energy is relative to Mn's fitted energy and O₂'s fitted energy.", "Its gap is called direct or indirect in the zone of the magnetic cell, which is twice as large as the crystal's primitive cell and folds its bands.", "In our tests on oxides, the gap in r²SCAN with a U missed measured ones by 0.5 eV on average, and was about as often too wide as too narrow.", "r²SCAN+U can choose the wrong magnetic order, or give one to a crystal that really has none."], "caution": "Some of these results are doubtful; see the notes after them.", "structure": {"cell": {"a": 5.111, "b": 5.231, "c": 5.085, "alpha": 108.73, "beta": 83.49, "gamma": 117.84}, "sites": [["Mn", "1a", 0, 0, 0], ["Mn", "1g", 0, 0.5, 0.5], ["Mn", "2i", 0.3426, 0.1724, 0.5222], ["O", "2i", 0.0405, 0.2228, 0.7489], ["O", "2i", 0.2746, 0.3703, 0.2866], ["O", "2i", 0.3308, 0.8822, 0.6885]], "relaxed_in": "r²SCAN+U (U = 1.7 eV on Mn)", "before_relaxation": {"source": "a calculated one from the Alexandria database", "space_group": "P-1", "cell": {"a": 5.144, "b": 5.296, "c": 5.452, "alpha": 97.04, "beta": 106.2, "gamma": 118.27}, "sites": [["Mn", "1a", 0, 0, 0], ["Mn", "1g", 0, 0.5, 0.5], ["Mn", "2i", 0.3672, 0.1828, 0.5624], ["O", "2i", 0.1158, 0.2223, 0.7497], ["O", "2i", 0.2009, 0.3702, 0.2998], ["O", "2i", 0.4282, 0.8734, 0.6828]]}}, "values": {"formation_energy_eV_per_atom": -1.955, "energy_above_hull_meV_per_atom": 63, "band_gap_eV": 1.18, "gap_is_direct": false, "least_direct_gap_eV": 1.32, "density_g_per_cm3": 4.61, "volume_Å3_per_atom": 11.37, "magnetic_order": "antiferromagnetic", "kind_of_order_is_decided_in_this_method": false, "net_moment_μB_per_formula_unit": 0.0, "dimensions_of_bonding": 3, "is_polar": false, "nearest_neighbours_Å": {"Mn–O": 1.89}, "neighbours": {"Mn1": "6 O (2 at 1.92, 2 at 1.99 and 2 at 2.34 Å) [MnO₆ octahedron, uneven bonds, angles 78 to 102°]", "Mn2": "6 O (2 at 1.92, 2 at 1.94 and 2 at 2.30 Å) [MnO₆ octahedron, uneven bonds, angles 79 to 101°]", "Mn3": "6 O (4 at 1.89 to 1.96 and 2 at 2.24 to 2.25 Å) [MnO₆ octahedron, uneven bonds, angles 80 to 110°]", "O1": "4 Mn (2 at 1.89 to 1.92 and 2 at 2.24 to 2.30 Å, the nearest two 102° apart)", "O2": "4 Mn (3 at 1.92 to 1.99 and 1 at 2.25 Å)", "O3": "4 Mn (2 at 1.94, 1 at 1.96 and 1 at 2.34 Å)"}, "shortest_distances_of_other_pairs_Å": {"Mn–Mn": 2.87}, "lowest_mixture_of_other_formulas": [{"formula": "Mn5O8", "space_group": "C2/m", "share_of_atoms": 0.65, "formation_energy_eV_per_atom": -1.976, "structure_is_from": "the Materials Project"}, {"formula": "Mn3O4", "space_group": "I4_1/amd", "share_of_atoms": 0.35, "formation_energy_eV_per_atom": -2.061}], "energy_above_that_mixture_meV_per_atom": 51}, "measured": ["Measured: band gap 0.45 eV (ζ, perovskite, direct).", "Measured on Mn2O3 (bixbyite, Ia-3): density 5.02 g/cm³.", "Measured on Mn2O3 (α, Ia-3): density 4.89 g/cm³ (298 K).", "Measured on Mn2O3 (bixbyite, Tl2O3 type, Ia-3): density 5.032 g/cm³ (298 K, X-ray density).", "Measured on Mn2O3 (cubic, Ia-3): formation enthalpy -959 kJ/mol.", "Measured on Mn2O3 (phase not stated): formation enthalpy -971 kJ/mol (298 K).", "Measured on Mn2O3 (cubic, Ia-3): formation enthalpy -958 kJ/mol (298 K).", "Measured on Mn2O3 (Ia-3): volume 10.45 Å³/atom (diffraction).", "Measured on Mn2O3 (Ia-3): volume 10.43 Å³/atom (diffraction).", "Measured on Mn2O3 (Ia-3): volume 10.48 Å³/atom (diffraction)."], "notes_on_the_results": {"notes": ["DFT reaches this structure both by itself and after a learned potential has taken the relaxation's first steps. No distortion of lower symmetry was looked for, except any that an order of spins or orbitals brings, so the crystal may be unstable against one.", "The lowest orders lie so close that the rougher and the final runs rank them differently, so the kind of order isn't decided.", "The crystal's relaxation moved far from the starting structure.", "Through its 6 O, Mn1 shares edges with 6 Mn, and corners with 6 Mn (Mn–O–Mn 160 to 171°). Through their 6 O, Mn2 and Mn3 each share edges with 8 Mn, and corners with 2 Mn (Mn–O–Mn 160 to 171°).", "The crystal lies 63 meV per atom above another structure of this formula, a measured one (COD 9007520) in space group Pbca. That structure has a formation energy of −2.018 eV per atom and 10.6 Å³ per atom, and is listed with 80 atoms in its primitive cell. On its own mesh of k-points, that structure's gap is 0.1 eV in r²SCAN+U (a full calculation may find another magnetic order, and a gap that differs by about 1 eV).", "Occupations of the d shells' natural orbitals, out of 1 for each spin, with U = 1.7 eV on Mn: Mn1, majority 1.00, 0.99 × 2, 0.97, 0.54 and minority 0.23, 0.11, 0.09, 0.07, 0.05; Mn2, majority 0.99 × 3, 0.96, 0.47 and minority 0.27, 0.14, 0.08, 0.07 × 2; Mn3, majority 0.99 × 3, 0.97, 0.48 and minority 0.25, 0.15, 0.08 × 2, 0.06.", "The electrons with a U may settle in several states, and this is the lowest that a search found in this cell."]}, "run_times": {"relaxation_and_ground_state": ["The learned potential PET-OMat, first guess at the structure, which DFT may not use (10 atoms): 9 s on 4 vCPUs (AMD EPYC).", "r²SCAN+U single point, 15 runs (spin-polarised): from 11 s (10 atoms, 120 k-points, light settings) to 31 s (10 atoms, 100 k-points) on 4 vCPUs (Intel Xeon), summing to 5.0 min.", "r²SCAN+U single point, 20 runs (spin-polarised): from 6 s (20 atoms, 60 k-points, light settings) to 27 s (20 atoms, 168 k-points) on 16 vCPUs, summing to 4.2 min.", "r²SCAN+U search for the lowest filling of the orbitals, 3 runs (spin-polarised, light settings): from 20 s (10 atoms, 3×3×3 k-mesh) to 20 s (20 atoms, 12 k-points) on 4 vCPUs (Intel Xeon), summing to 60 s.", "r²SCAN+U relaxation, 4 runs (spin-polarised): from 10 s (10 atoms, 100 k-points, 2 steps) to 34 s (10 atoms, 180 k-points, 7 steps) on 16 vCPUs, summing to 85 s.", "r²SCAN+U single point with band energies, 2 runs (20 atoms, 168 k-points, spin-polarised): 31 s (bands at 59 k-points) and 66 s (bands at 133 k-points) on 16 vCPUs (Intel Xeon).", "Together these used 2.3 vCPU-hours."]}}